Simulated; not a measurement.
{"subject": "A step of wet etching: the Ge–Ge bond of GeH₂(GeH₃)–GeH₃, attacked in water by water, with 2 further water molecules", "context": "The cluster is a free molecule that stands for one site of germanium, with no lattice to hold it. The etchant is met in rinses and every aqueous bath. Clusters and etchants are crossed systematically, so this needn't be a workable etch, and one step's rate isn't a film's etch rate.", "cluster_smiles": "[GeH3][GeH2:1][GeH3:2]", "etchant_smiles": "[OH2:3]", "numbered_atoms": "1 is the centre, 2 leaves it, and 3 or an atom like it attacks. Protons on N, O, S and halogens are free to move, so the names are of the starting forms.", "total_charge": 0, "method": {"search": "A learned potential (OrbMol-v2), with a correction for the solvent that we fitted to DFT, searched at random for the complexes, intermediates and saddles, with protons passing directly or by way of the other molecules. It kept only paths on which the named etchant breaks the named bond, though a water may bind the centre too, and which leave the cluster's other bonds whole. So an attack by another of the molecules, on another bond or on a capping group may be faster. Most of that search ran on a quicker network that we taught to copy the potential, which then refined the lowest. All structures are closed shells, so no path by way of radicals, or of the solid's own electrons and holes, was searched.", "structures_and_vibrations": "B3LYP-D4 in PySCF, in a C-PCM continuum of water with SMD's radii (but at least 2 Å for metals), then converged the lowest candidates, followed each saddle downhill to both its ends by relaxations in short steps, and gave the vibrations, by differences of its forces. Its basis is def2-SVP on H to F, and def2-TZVP on heavier atoms without the main groups' f functions, with diffuse functions on N, chalcogens and halogens. Every structure, vibration and energy here is from DFT or beyond. ", "energies": "Final energies are single points by PySCF, in the def2-TZVPD basis with density fitting, in SMD's continuum of water at 25 °C, with SMD18's radii for Br and I and at least 2 Å for each metal. Elements past Kr have def2's scalar-relativistic core potentials, and there is no other relativity, no spin–orbit coupling and no counterpoise correction. The second continuum is C-PCM, with 1.2 times the van der Waals radii (1.32 Å for H, and at least 2.4 Å for metals) and no surface tensions. The values in a vacuum are on the same structures. There most ions with two or more negative charges don't bind their last electrons, which only the basis holds in. CCSD(T) is a composite estimate of its basis limit in a vacuum, with ωB97M-V's solvation energy added: Hartree–Fock in quadruple zeta, MP2's correlation extrapolated from triple and quadruple zeta (both by PySCF), and Psi4's DLPNO-CCSD(T) less its local MP2 in triple zeta, with its normal cut-offs, but for a tight one on pairs and looser ones on triples. The bases are jun-cc-pV(n+d)Z for H, B to F and Al to Cl, cc-pwCVnZ for the d block, and aug-cc-pwCVnZ less its highest diffuse shell for the heavier p block, with core potentials from Cu on. The d block's outer cores and the heavier p block's d shells are correlated, and other cores are frozen. On 14 small reactions of ours, the local approximation was 0.014 eV (0.6% of their mean size) from canonical CCSD(T) on average, and at most 0.04 eV (3%), and bound every complex a little too weakly.", "charges_and_bond_orders": "Charges, Wiberg's bond orders (both in intrinsic atomic orbitals) and frontier levels are ωB97M-V's in SMD. Atoms are numbered by their lines in that point's own structure, and angles are in degrees.", "free_energies": "A free energy adds to each method's energy the zero-point and thermal terms of a rigid rotor and harmonic oscillator, with Grimme's free-rotor entropy for soft modes, at 1 mol/L. Each state is the lowest arrangement that was found for it, with no symmetry number or entropy of conformers, so values are for one bond. Changes of conformer and of hydrogen bonds, the moves of protons away from an intermediate's centre or within the reactants' and products' complexes, and a metal's uptake of water are all taken to be fast.", "barriers_and_rates": "The barrier is the largest rise in free energy along the path, from the separate reactants, their complex, or any intermediate that is reached before that rise's top. B3LYP-D4, with estimated thermal terms, judges which minima off the path are so reached. But where such a minimum seemed deep enough to raise the barrier, and its way in lay within about 30 kJ/mol of that top, ωB97M-V at 25 °C settles it for all methods. Every method's barrier is along the path that is lowest by ωB97M-V, which needn't be its own lowest. Rates are Eyring's, with no tunnelling or recrossing. The continuum is that of pure water at 25 °C at every temperature, which is a rough stand-in for a hot or concentrated bath, and its own entropy is counted in the energy. Bringing molecules together costs a gas's entropy here, so a barrier from the separate reactants probably grows too fast with temperature, by roughly 15 kJ/mol in 100 K, and these rates give no reliable activation energy."}, "known_errors": "These calculations missed their check against measurements, in every method. On 31 measured rates of molecules in water, ωB97M-V's barriers are 13 kJ/mol (17%) off on average, which is over a hundredfold in rate. It orders 49 of 53 clearly different pairs of molecules' rates rightly, but its differences are about as far off as the measured ones are large. Against 19 etch rates of Si, Ge and their compounds, each taken as one site's barrier, it's 27 kJ/mol (30%) off, and orders only 16 of 21 clear pairs rightly, so it doesn't predict selectivities. Its 22 activation energies are 30 kJ/mol (51%) too low on average. No molecule tested an oxidation, fluoride's attack on Si, or any bond of Si or Ge but Si–O, and nothing tested HfO₂, ZrO₂, a low-k film or any III–V compound but AlN. For bonds of Ge, ωB97M-V rightly makes SiGe slower than Si in TMAH, but with a barrier 40 kJ/mol (46%) too high. That of Ge in H₂O₂ is 57 (83%) too high, which wrongly makes it slower than Si there, though it really etches far faster. In our own tests, three new searches in place of the one, with an earlier and less thorough way of following them up, moved 102 barriers by 4 kJ/mol (6%) on average, 13 of them by over 10, and by at most 26. Converging and vibrating the structures again in a triple-zeta basis on every atom moved 21 smaller cases' barriers by 1.2 kJ/mol (1.4%) on average, and by at most 4. The forces leave out the grid's response. Adding it, on a finer grid, moved 34 structures' free energies by 0.3 kJ/mol on average (0.4% of a typical barrier), and by at most 3.", "separate_reactants": {"about": "The zero of every level is the cluster alone at 1 mol/L, and the etchant together with its waters at 18.4 mol/L, which is pure water's 55.3 shared among such clusters, each in the continuum.", "cluster": {"centre": "Ge2", "centre's_charge": 0.15, "centre's_neighbours": [{"atoms": "Ge2–Ge3", "group": "GeH₃, which leaves", "length_ang": 2.437, "bond_order": 0.99, "charge": 0.28}, {"atoms": "Ge2–Ge1", "group": "GeH₃", "length_ang": 2.437, "bond_order": 0.99, "charge": 0.28, "angle_from_the_leaving_atom": 111}, {"atoms": "Ge2–H7", "group": "H", "length_ang": 1.546, "bond_order": 0.97, "charge": -0.08, "angle_from_the_leaving_atom": 110}, {"atoms": "Ge2–H8", "group": "H", "length_ang": 1.546, "bond_order": 0.97, "charge": -0.08, "angle_from_the_leaving_atom": 110}], "highest_filled_eV": -9.348, "lowest_empty_eV": 1.337}, "etchant_with_its_waters": {"molecules": "3 H₂O", "highest_filled_eV": -11.383}}, "mechanism": "direct: no adduct of the new group was found to lie on the path", "lowest_path_found": [{"point": "the reactants' complex", "molecules": "Ge₃H₈ + 3 H₂O", "free_energy_at_25_C_kJ_per_mol": {"ωB97M-V": 22.3, "PBE0-D3(BJ)": 18.8, "r²SCAN-D4": 22.2, "LC-ωPBE-D3(BJ)": 21.7, "ωB97M-V in C-PCM": 37.9}, "energy_without_thermal_terms_by_ωB97M-V_kJ_per_mol": -22.1, "centre": "Ge2", "centre's_charge": 0.15, "centre's_neighbours": [{"atoms": "Ge2–Ge3", "group": "GeH₃, which leaves", "length_ang": 2.436, "bond_order": 0.99, "charge": 0.28}, {"atoms": "Ge2–Ge1", "group": "GeH₃", "length_ang": 2.437, "bond_order": 0.99, "charge": 0.28, "angle_from_the_leaving_atom": 112}, {"atoms": "Ge2–H10", "group": "H", "length_ang": 1.547, "bond_order": 0.97, "charge": -0.07, "angle_from_the_leaving_atom": 109}, {"atoms": "Ge2–H11", "group": "H", "length_ang": 1.545, "bond_order": 0.96, "charge": -0.08, "angle_from_the_leaving_atom": 110}], "imaginary_modes_counted_as_real_per_cm": ["21i"]}, {"point": "saddle 1", "what": "Between the two ends of its descents, Ge2–O6 forms, Ge2–Ge3 breaks and H20 moves from O6 to O4.", "unstable_mode_per_cm": "504i", "that_mode_mostly_changes": ["O6–H20", "O4–H20"], "free_energy_at_25_C_kJ_per_mol": {"ωB97M-V": 175.5, "PBE0-D3(BJ)": 174.6, "r²SCAN-D4": 168.1, "LC-ωPBE-D3(BJ)": 191.8, "ωB97M-V in C-PCM": 194.2}, "energy_without_thermal_terms_by_ωB97M-V_kJ_per_mol": 140.8, "centre": "Ge2", "centre's_charge": 0.69, "centre's_neighbours": [{"atoms": "Ge2–Ge3", "group": "GeH₃, which leaves", "length_ang": 4.37, "bond_order": 0, "charge": -0.44}, {"atoms": "Ge2–Ge1", "group": "GeH₃", "length_ang": 2.435, "bond_order": 0.97, "charge": 0.27, "angle_from_the_leaving_atom": 67}, {"atoms": "Ge2–O6", "group": "OH", "length_ang": 1.899, "bond_order": 0.61, "charge": -0.73, "hydrogen_bonds_accepted": 1, "angle_from_the_leaving_atom": 123}, {"atoms": "Ge2–H10", "group": "H", "length_ang": 1.532, "bond_order": 0.96, "charge": -0.07, "angle_from_the_leaving_atom": 52}, {"atoms": "Ge2–H11", "group": "H", "length_ang": 1.538, "bond_order": 0.95, "charge": -0.08, "angle_from_the_leaving_atom": 133}], "other_changing_bonds": [{"atoms": "O4–H20", "length_ang": 1.197, "bond_order": 0.42}, {"atoms": "O6–H20", "length_ang": 1.214, "bond_order": 0.41}], "other_imaginary_modes_counted_as_real_per_cm": ["29i"]}, {"point": "intermediate 1", "what": "an intermediate with the bond broken and a new group on the centre", "molecules": "Ge₂H₆O + GeH₃⁻ + H₃O⁺ + H₂O", "free_energy_at_25_C_kJ_per_mol": {"ωB97M-V": 170.8, "PBE0-D3(BJ)": 163.8, "r²SCAN-D4": 157.8, "LC-ωPBE-D3(BJ)": 184.1, "ωB97M-V in C-PCM": 187.4}, "energy_without_thermal_terms_by_ωB97M-V_kJ_per_mol": 124.8, "centre": "Ge2", "centre's_charge": 0.69, "centre's_neighbours": [{"atoms": "Ge2–Ge3", "group": "GeH₃, which leaves", "length_ang": 4.57, "bond_order": 0, "charge": -0.37}, {"atoms": "Ge2–Ge1", "group": "GeH₃", "length_ang": 2.437, "bond_order": 0.97, "charge": 0.26, "angle_from_the_leaving_atom": 71}, {"atoms": "Ge2–O6", "group": "OH", "length_ang": 1.866, "bond_order": 0.67, "charge": -0.78, "hydrogen_bonds_accepted": 1, "angle_from_the_leaving_atom": 50}, {"atoms": "Ge2–H10", "group": "H", "length_ang": 1.539, "bond_order": 0.95, "charge": -0.09, "angle_from_the_leaving_atom": 91}, {"atoms": "Ge2–H11", "group": "H", "length_ang": 1.537, "bond_order": 0.95, "charge": -0.08, "angle_from_the_leaving_atom": 149}]}, {"point": "saddle 2", "what": "Between the two ends of its descents, H15 moves from O4 to O5 and H17 moves from O5 to Ge3.", "unstable_mode_per_cm": "573i", "that_mode_mostly_changes": ["O4–H15", "O5–H15"], "free_energy_at_25_C_kJ_per_mol": {"ωB97M-V": 166.8, "PBE0-D3(BJ)": 158.3, "r²SCAN-D4": 150.7, "LC-ωPBE-D3(BJ)": 177.5, "ωB97M-V in C-PCM": 178.9}, "energy_without_thermal_terms_by_ωB97M-V_kJ_per_mol": 129.5, "note": "By ωB97M-V, with the thermal terms, it lies under a neighbouring minimum, and so is no barrier from that side.", "centre": "Ge2", "centre's_charge": 0.69, "centre's_neighbours": [{"atoms": "Ge2–Ge3", "group": "GeH₃, which leaves", "length_ang": 4.491, "bond_order": 0, "charge": -0.34}, {"atoms": "Ge2–Ge1", "group": "GeH₃", "length_ang": 2.437, "bond_order": 0.97, "charge": 0.25, "angle_from_the_leaving_atom": 73}, {"atoms": "Ge2–O6", "group": "OH", "length_ang": 1.853, "bond_order": 0.69, "charge": -0.82, "hydrogen_bonds_accepted": 1, "angle_from_the_leaving_atom": 53}, {"atoms": "Ge2–H10", "group": "H", "length_ang": 1.541, "bond_order": 0.94, "charge": -0.09, "angle_from_the_leaving_atom": 87}, {"atoms": "Ge2–H11", "group": "H", "length_ang": 1.538, "bond_order": 0.95, "charge": -0.09, "angle_from_the_leaving_atom": 153}], "other_changing_bonds": [{"atoms": "O4–H15", "length_ang": 1.222, "bond_order": 0.41}, {"atoms": "O5–H15", "length_ang": 1.197, "bond_order": 0.43}, {"atoms": "O5–H17", "length_ang": 1.037, "bond_order": 0.65}], "other_imaginary_modes_counted_as_real_per_cm": ["16i"]}, {"point": "the products' complex", "molecules": "Ge₂H₆O + GeH₄ + 2 H₂O", "free_energy_at_25_C_kJ_per_mol": {"ωB97M-V": 40.4, "PBE0-D3(BJ)": 49.7, "r²SCAN-D4": 43.2, "LC-ωPBE-D3(BJ)": 42.0, "ωB97M-V in C-PCM": 55.8}, "energy_without_thermal_terms_by_ωB97M-V_kJ_per_mol": 1.4, "centre": "Ge2", "centre's_charge": 0.69, "centre's_neighbours": [{"atoms": "Ge2–Ge3", "group": "GeH₄, which leaves", "length_ang": 4.807, "bond_order": 0, "charge": 0.39}, {"atoms": "Ge2–Ge1", "group": "GeH₃", "length_ang": 2.438, "bond_order": 0.97, "charge": 0.26}, {"atoms": "Ge2–O6", "group": "OH", "length_ang": 1.844, "bond_order": 0.71, "charge": -0.84, "hydrogen_bonds_accepted": 1}, {"atoms": "Ge2–H10", "group": "H", "length_ang": 1.538, "bond_order": 0.95, "charge": -0.09}, {"atoms": "Ge2–H11", "group": "H", "length_ang": 1.544, "bond_order": 0.93, "charge": -0.1}]}], "barrier": {"at_25_C_kJ_per_mol": {"ωB97M-V": 175.5, "PBE0-D3(BJ)": 174.6, "r²SCAN-D4": 168.1, "LC-ωPBE-D3(BJ)": 191.8, "ωB97M-V in C-PCM": 194.2}, "range_over_the_methods_kJ_per_mol": 26.1, "that_range_as_percent_of_ωB97M-V's_barrier": 15, "by_ωB97M-V_it_runs": "from the separate reactants to saddle 1", "its_parts_by_ωB97M-V_kJ_per_mol": {"energy_in_a_vacuum": 233.2, "the_continuum": -92.4, "zero_point_energy": -6.8, "thermal_enthalpy": -1.5, "minus_T_times_entropy": 43.0}, "the_same_rise_by_the_structures'_B3LYP-D4_kJ_per_mol": 180.5}, "rates": [{"celsius": 25, "barrier_by_ωB97M-V_kJ_per_mol": 175.5, "log10_of_the_rate_per_second_in_pure_water": {"ωB97M-V": -18.0, "PBE0-D3(BJ)": -17.8, "r²SCAN-D4": -16.7, "LC-ωPBE-D3(BJ)": -20.8, "ωB97M-V in C-PCM": -21.2}}, {"celsius": 80, "barrier_by_ωB97M-V_kJ_per_mol": 184.1, "log10_of_the_rate_per_second_in_pure_water": {"ωB97M-V": -14.4, "PBE0-D3(BJ)": -14.2, "r²SCAN-D4": -13.3, "LC-ωPBE-D3(BJ)": -16.8, "ωB97M-V in C-PCM": -17.1}}, {"celsius": 160, "barrier_by_ωB97M-V_kJ_per_mol": 196.8, "log10_of_the_rate_per_second_in_pure_water": {"ωB97M-V": -10.8, "PBE0-D3(BJ)": -10.7, "r²SCAN-D4": -9.9, "LC-ωPBE-D3(BJ)": -12.7, "ωB97M-V in C-PCM": -13.0}}], "another_path": {"mechanism": "direct: no adduct of the new group was found to lie on the path", "points": ["the reactants' complex", {"point": "held point 1", "what": "No lower saddle was found for this part, in which Ge2–O6 forms and Ge2–Ge3 breaks. In its place this is the structure relaxed with Ge2–Ge3 held apart, from which DFT falls to the bonded side when it's let go.", "force_left_on_that_bond_eV_per_ang": 0.1, "free_energy_at_25_C_kJ_per_mol": {"ωB97M-V": 177.2, "PBE0-D3(BJ)": 180.4, "r²SCAN-D4": 175.8, "LC-ωPBE-D3(BJ)": 196.7, "ωB97M-V in C-PCM": 196.7}, "energy_without_thermal_terms_by_ωB97M-V_kJ_per_mol": 137.6, "centre": "Ge2", "centre's_charge": 0.66, "centre's_neighbours": [{"atoms": "Ge2–Ge3", "group": "GeH₃, which leaves", "length_ang": 3.997, "bond_order": 0.04, "charge": -0.43}, {"atoms": "Ge2–Ge1", "group": "GeH₃", "length_ang": 2.437, "bond_order": 0.97, "charge": 0.29, "angle_from_the_leaving_atom": 71}, {"atoms": "Ge2–O6", "group": "OH₂", "length_ang": 1.951, "bond_order": 0.54, "charge": -0.68, "hydrogen_bonds_accepted": 0, "angle_from_the_leaving_atom": 142}, {"atoms": "Ge2–H10", "group": "H", "length_ang": 1.529, "bond_order": 0.96, "charge": -0.06, "angle_from_the_leaving_atom": 59}, {"atoms": "Ge2–H11", "group": "H", "length_ang": 1.535, "bond_order": 0.96, "charge": -0.06, "angle_from_the_leaving_atom": 115}], "other_imaginary_modes_counted_as_real_per_cm": ["12i", "6i"]}, {"point": "intermediate 2", "what": "an intermediate with the bond broken and a new group on the centre", "molecules": "Ge₂H₇O⁺ + GeH₃⁻ + 2 H₂O", "free_energy_at_25_C_kJ_per_mol": {"ωB97M-V": 157.5, "PBE0-D3(BJ)": 153.7, "r²SCAN-D4": 147.9, "LC-ωPBE-D3(BJ)": 170.6, "ωB97M-V in C-PCM": 167.2}, "energy_without_thermal_terms_by_ωB97M-V_kJ_per_mol": 114.6, "centre": "Ge2", "centre's_charge": 0.67, "centre's_neighbours": [{"atoms": "Ge2–Ge3", "group": "GeH₃, which leaves", "length_ang": 4.158, "bond_order": 0, "charge": -0.3}, {"atoms": "Ge2–Ge1", "group": "GeH₃", "length_ang": 2.434, "bond_order": 0.97, "charge": 0.29, "angle_from_the_leaving_atom": 82}, {"atoms": "Ge2–O6", "group": "OH₂", "length_ang": 1.913, "bond_order": 0.59, "charge": -0.69, "hydrogen_bonds_accepted": 0, "angle_from_the_leaving_atom": 47}, {"atoms": "Ge2–H10", "group": "H", "length_ang": 1.534, "bond_order": 0.96, "charge": -0.07, "angle_from_the_leaving_atom": 77}, {"atoms": "Ge2–H11", "group": "H", "length_ang": 1.535, "bond_order": 0.96, "charge": -0.07, "angle_from_the_leaving_atom": 147}]}, {"point": "saddle 3", "what": "Between the two ends of its descents, H19 moves from O6 to Ge3.", "unstable_mode_per_cm": "653i", "that_mode_mostly_changes": ["O6–H19", "Ge3–H19"], "free_energy_at_25_C_kJ_per_mol": {"ωB97M-V": 152.1, "PBE0-D3(BJ)": 146.9, "r²SCAN-D4": 138.7, "LC-ωPBE-D3(BJ)": 162.5, "ωB97M-V in C-PCM": 157.8}, "energy_without_thermal_terms_by_ωB97M-V_kJ_per_mol": 117.4, "note": "By ωB97M-V, with the thermal terms, it lies under a neighbouring minimum, and so is no barrier from that side.", "centre": "Ge2", "centre's_charge": 0.67, "centre's_neighbours": [{"atoms": "Ge2–Ge3", "group": "GeH₃, which leaves", "length_ang": 4.143, "bond_order": 0, "charge": -0.19}, {"atoms": "Ge2–Ge1", "group": "GeH₃", "length_ang": 2.434, "bond_order": 0.97, "charge": 0.28, "angle_from_the_leaving_atom": 82}, {"atoms": "Ge2–O6", "group": "OH₂", "length_ang": 1.895, "bond_order": 0.62, "charge": -0.72, "hydrogen_bonds_accepted": 0, "angle_from_the_leaving_atom": 45}, {"atoms": "Ge2–H10", "group": "H", "length_ang": 1.535, "bond_order": 0.96, "charge": -0.07, "angle_from_the_leaving_atom": 79}, {"atoms": "Ge2–H11", "group": "H", "length_ang": 1.536, "bond_order": 0.96, "charge": -0.07, "angle_from_the_leaving_atom": 147}], "other_changing_bonds": [{"atoms": "Ge3–H19", "length_ang": 1.943, "bond_order": 0.43}, {"atoms": "O6–H19", "length_ang": 1.158, "bond_order": 0.47}]}, "the products' complex"], "barrier_at_25_C_kJ_per_mol": {"ωB97M-V": 177.2, "PBE0-D3(BJ)": 180.4, "r²SCAN-D4": 175.8, "LC-ωPBE-D3(BJ)": 196.7, "ωB97M-V in C-PCM": 196.7}}, "net_reaction": {"about": "That bond's reaction with the neutral reagent, between separate molecules in the continuum with no explicit water, each at 1 mol/L but for water, which is pure. Against eight measured equilibria, ωB97M-V's net reactions are 28 kJ/mol (109%) too favourable for the four in which HF replaces a borate's OH, and 6 (47%) off on average for the rest.", "smiles": "O + [GeH3][GeH2][GeH3] >> [GeH4] + [OH][GeH2][GeH3]", "free_energy_at_25_C_kJ_per_mol": {"ωB97M-V": 8.3, "PBE0-D3(BJ)": 20.3, "r²SCAN-D4": 10.3, "LC-ωPBE-D3(BJ)": 12.8, "CCSD(T)": 15.0, "ωB97M-V in C-PCM": 9.5}, "energy_without_thermal_terms_by_ωB97M-V_kJ_per_mol": 27.6}, "other_saddles_or_held_points": {"about": "These are the structures' own B3LYP-D4 energies, with no thermal terms, above the reactants' complex. None is on the paths above.", "list": [{"between": ["the products' complex", "an intermediate with the bond broken and a new group on the centre"], "is_a_saddle": true, "energy_kJ_per_mol": 146.3, "changing_bonds_ang": ["Ge–O 2.69", "Ge–H 1.91", "O–H 1.19"]}, {"between": ["the reactants' complex", "an intermediate with the bond broken and a new group on the centre"], "is_a_saddle": true, "energy_kJ_per_mol": 170.6, "changing_bonds_ang": ["Ge–Ge 3.88", "Ge–O 1.98", "Ge–O 3.33"]}]}, "starts_in_the_search": 8043, "series": ["Ge–GeH₃, with H or GeH₃ on the centre, in which what changes is the number of GeH₃ groups on the centre", "Ge(GeH₃)–GeH₃, with H or OH on the centre, in which what changes is the number of OH groups on the centre", "Ge(GeH₃)–GeH₃, with H or F on the centre, in which what changes is the number of F groups on the centre", "MH₂ with two M′H₃ groups, one of which leaves, in which what changes is the elements M and M′", "GeH₂(GeH₃)–GeH₃ with each etchant"], "structures_ang": {"the separate cluster": ["Ge 0.078 -1.775 1.013", "Ge -0.942 0.286 0.205", "Ge 0.616 1.564 -1.163", "H 1.325 -1.458 1.865", "H -0.905 -2.591 1.881", "H 0.518 -2.656 -0.175", "H -2.202 -0.053 -0.624", "H -1.400 1.145 1.406", "H -0.028 2.865 -1.689", "H 1.074 0.728 -2.376", "H 1.867 1.945 -0.344"], "the reactants' complex": ["Ge -0.017 1.724 -0.986", "Ge -0.029 -0.595 -1.731", "Ge 2.148 -1.661 -1.485", "O -1.776 -0.715 1.859", "O -2.729 1.886 1.923", "O 0.962 -0.476 2.151", "H -1.449 2.301 -0.931", "H 0.808 2.583 -1.968", "H 0.611 1.879 0.414", "H -0.433 -0.624 -3.224", "H -1.094 -1.411 -0.964", "H 3.258 -0.772 -2.082", "H 2.483 -1.903 0.003", "H 2.183 -3.028 -2.203", "H -0.794 -0.671 1.955", "H -1.913 -1.061 0.963", "H -2.409 2.300 1.107", "H -2.381 0.963 1.878", "H 1.139 0.387 1.742", "H 1.432 -1.105 1.580"], "saddle 1": ["Ge -0.648 -0.023 2.341", "Ge -1.914 -0.745 0.391", "Ge -0.176 3.234 -0.098", "O 0.957 -2.059 -1.517", "O 2.067 0.182 -0.833", "O -1.082 -2.324 -0.257", "H -0.481 -1.247 3.263", "H -1.434 1.073 3.077", "H 0.731 0.499 1.916", "H -1.836 0.110 -0.878", "H -3.347 -1.226 0.675", "H 0.341 4.347 -1.144", "H 0.230 2.022 -1.090", "H 1.239 3.183 0.668", "H 1.389 -1.166 -1.286", "H 0.742 -2.034 -2.465", "H 1.433 0.937 -0.873", "H 2.797 0.439 -1.418", "H -0.955 -3.011 0.419", "H -0.054 -2.191 -0.889"], "intermediate 1": ["Ge -0.414 1.460 -1.853", "Ge -0.767 2.176 0.449", "Ge -1.259 -2.360 0.195", "O 1.828 -1.532 -0.759", "O 2.195 0.123 1.097", "O -0.118 0.843 1.582", "H -0.848 2.591 -2.806", "H 1.078 1.153 -2.077", "H -1.245 0.198 -2.142", "H -2.240 2.345 0.859", "H 0.081 3.380 0.889", "H -2.586 -2.168 -0.676", "H -1.709 -1.274 1.300", "H -1.827 -3.595 1.038", "H 1.726 -1.023 -1.581", "H 0.905 -1.878 -0.556", "H 2.089 -0.581 0.321", "H 1.196 0.445 1.349", "H -0.663 0.028 1.503", "H 2.578 -0.332 1.868"], "saddle 2": ["Ge -1.866 0.298 1.462", "Ge 0.245 1.438 1.889", "Ge 1.216 -2.342 -0.333", "O -0.007 1.581 -1.809", "O -0.753 -0.671 -2.281", "O 1.323 1.264 0.392", "H -2.831 0.551 2.638", "H -1.634 -1.215 1.313", "H -2.496 0.847 0.169", "H 1.062 0.856 3.059", "H 0.120 2.967 2.008", "H 2.148 -1.335 0.503", "H 2.415 -3.305 -0.754", "H 0.762 -3.185 0.940", "H -0.402 0.454 -2.072", "H -0.775 2.140 -1.600", "H -0.153 -1.281 -1.696", "H -0.553 -0.903 -3.205", "H 1.649 0.342 0.324", "H 0.532 1.501 -0.946"], "the products' complex": ["Ge -1.785 -0.607 -1.633", "Ge -0.370 -2.235 -0.496", "Ge 1.329 2.260 -0.631", "O -1.604 0.312 2.394", "O 1.136 -0.105 2.333", "O 1.237 -1.470 -0.014", "H -2.368 0.416 -0.641", "H -0.967 0.140 -2.702", "H -2.948 -1.354 -2.317", "H -0.904 -2.719 0.862", "H -0.013 -3.440 -1.394", "H 1.373 3.623 -1.345", "H 2.277 2.286 0.582", "H 1.782 1.160 -1.608", "H 1.220 -0.580 1.467", "H -0.103 1.969 -0.157", "H -0.625 0.184 2.372", "H 1.590 0.740 2.195", "H 1.604 -0.925 -0.728", "H -1.861 0.348 1.460"], "held point 1": ["Ge -0.212 -1.651 -1.463", "Ge -0.541 -1.477 0.945", "Ge -2.949 1.150 -0.864", "O 1.005 1.960 -0.373", "O 2.589 0.342 1.079", "O 1.249 -1.665 1.698", "H -0.058 -0.257 -2.083", "H 1.077 -2.470 -1.674", "H -1.406 -2.395 -2.078", "H -0.854 -0.120 1.577", "H -1.253 -2.642 1.645", "H -2.688 1.644 -2.371", "H -3.949 2.366 -0.532", "H -1.666 1.944 -0.287", "H 0.028 1.883 -0.329", "H 1.184 2.901 -0.222", "H 2.879 0.834 1.863", "H 1.860 -0.830 1.456", "H 1.723 -2.474 1.434", "H 1.982 0.958 0.580"], "intermediate 2": ["Ge 0.092 0.151 -2.399", "Ge 0.588 2.102 -1.032", "Ge -2.108 0.243 1.531", "O 2.199 -0.608 0.964", "O 0.264 -2.467 0.540", "O 0.706 1.476 0.772", "H 1.260 -0.842 -2.291", "H -0.079 0.601 -3.861", "H -1.205 -0.498 -1.891", "H -0.518 3.155 -0.891", "H 1.975 2.736 -1.205", "H -2.800 0.138 2.957", "H -3.415 0.615 0.709", "H -2.159 -1.323 1.208", "H 2.819 -0.652 0.220", "H 1.543 -1.336 0.804", "H -0.579 -2.033 0.784", "H 0.315 -3.245 1.117", "H -0.242 1.115 1.102", "H 1.344 0.671 0.862"], "saddle 3": ["Ge 0.147 0.146 -2.494", "Ge 0.563 2.105 -1.109", "Ge -2.112 0.191 1.411", "O 2.220 -0.526 0.948", "O 0.363 -2.457 0.448", "O 0.600 1.505 0.688", "H 1.316 -0.840 -2.337", "H 0.031 0.583 -3.966", "H -1.164 -0.519 -2.042", "H -0.565 3.143 -1.046", "H 1.941 2.766 -1.259", "H -2.759 0.193 2.852", "H -3.400 0.535 0.564", "H -2.117 -1.381 1.174", "H 1.266 0.748 0.824", "H 1.593 -1.283 0.816", "H -0.496 -2.066 0.699", "H 0.427 -3.267 0.978", "H -0.420 1.055 1.004", "H 2.564 -0.628 1.849"]}, "run_times": ["search by a learned potential (OrbMol-v2) plus a model of solvation, 3 runs (9 to 20 atoms): 83 to 908 s each on 16 vCPUs (AMD EPYC, Intel Xeon).", "convergence of saddles, with the descents to their ends, by B3LYP-D4 in C-PCM water, in PySCF, 7 runs (20 atoms): 308 to 896 s each on 8 vCPUs (AMD EPYC, Intel Xeon).", "relaxation of the lowest candidates by B3LYP-D4 in C-PCM water, in PySCF, 4 runs (20 atoms): 255 to 384 s each on 8 vCPUs (AMD EPYC, Intel Xeon).", "vibrations by B3LYP-D4 in C-PCM water, in PySCF, 8 runs (20 atoms): 302 to 664 s each on 16 vCPUs (AMD EPYC, Intel Xeon).", "def2-TZVPD single points in PySCF, in four functionals in SMD water, and in ωB97M-V also in C-PCM and a vacuum, 16 runs (3 to 20 atoms): 18 to 625 s each on 4 vCPUs (AMD EPYC, Intel Xeon).", "relaxation of the lowest candidates by B3LYP-D4 in C-PCM water, in PySCF, 5 runs (3 to 11 atoms): 17 to 83 s each on 4 vCPUs (AMD EPYC).", "vibrations by B3LYP-D4 in C-PCM water, in PySCF, 5 runs (3 to 11 atoms): 7 to 227 s each on 4 vCPUs (AMD EPYC, Intel Xeon).", "search by a learned potential (OrbMol-v2) plus a model of solvation, 3 runs (3 to 9 atoms): 10 to 26 s each on 4 vCPUs (AMD EPYC)."]}